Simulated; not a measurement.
{"formula": "MoO(PO4)", "space_group": "Pnma", "property": "dielectric response", "method": {"name": "r²SCAN+U (U = 2.7 eV on Mo) finite displacements for the vibrations and the Born charges, by forces and Berry phases, and HSE06 perturbation theory for the electronic permittivity, at 0 K, in its magnetic order", "program": "dft", "known_error": "In our tests of this method on magnetic insulators in which HSE06 gave a value, most of them with a U, the electronic permittivity was typically 5% from the measured one (12 crystals, whose mean errors reached 10%), and the static one typically 7% (15, many measured at room temperature, whose mean errors reached 21%), but no tested crystal had a moment on a 4d or 5d metal."}, "notes": ["Perturbation theory here doesn't take r²SCAN with spin, so the electronic permittivity is HSE06's, on the same structure.", "The indices and the reflectance, at normal incidence, hold well below the gap and above the vibrations, and the polarisability is by Clausius and Mossotti's relation. A single permittivity is a mean over directions, and the single index and the reflectance follow from the mean electronic permittivity. The principal indices are listed lowest first, and the birefringence is their spread.", "Tensors have x along a and y in the plane of a and b, and a Born tensor is that of the atom at its site's listed position, with a row for each direction of the field. An element's sites are numbered in the structure's order.", "The listed frequencies are harmonic, at Γ and transverse, with each degenerate set given once. Stability away from Γ wasn't calculated.", "The remaining notes are on the crystal's structure and ground state.", "The gap in r²SCAN+U may be too narrow, but a U on Mo or W can also open a gap in a crystal that is really a metal.", "r²SCAN+U can choose the wrong magnetic order, or give one to a crystal that really has none.", "A U can give moments to a compound with one d electron that really has none, as it does the metal SrVO₃, and VO₂, whose ions really pair."], "caution": "The crystal's structure or ground state is in some doubt; see the notes after the results.", "values": {"static_permittivity": 8.15, "electronic_permittivity": 3.52, "ionic_permittivity": 4.63, "refractive_index": 1.88, "principal_refractive_indices": [1.794, 1.909, 1.921], "birefringence": 0.127, "reflectance_below_the_gap": 0.093, "electronic_polarisability_Å3_per_formula_unit": 9.77, "static_permittivity_tensor": [[8.93, 0, 0], [0, 9.42, 0], [0, 0, 6.09]], "electronic_permittivity_tensor": [[3.69, 0, 0], [0, 3.65, 0], [0, 0, 3.22]], "born_charges_e": [{"site": "Mo", "mean": 5.44, "tensor": [[6.42, 0, 1.04], [0, 5.56, 0], [0.8, 0, 4.35]]}, {"site": "P", "mean": 4.7, "tensor": [[4.12, 0, -0.26], [0, 5.44, 0], [0.26, 0, 4.56]]}, {"site": "O1", "mean": -2.06, "tensor": [[-2.58, 0, -1.63], [0, -1.13, 0], [-1.11, 0, -2.45]]}, {"site": "O2", "mean": -1.99, "tensor": [[-1.85, 0, -1.28], [0, -1.04, 0], [-1.08, 0, -3.09]]}, {"site": "O3", "mean": -1.76, "tensor": [[-3.98, 0, -0.02], [0, -0.7, 0], [-0.36, 0, -0.59]]}, {"site": "O4", "mean": -2.17, "tensor": [[-1.06, 0.23, -0.12], [0.34, -4.06, 0.87], [-0.04, 0.86, -1.39]]}], "infrared_active_frequencies_cm-1": [144, 157, 159, 184, 213, 232, 262, 289, 295, 302, 314, 319, 337, 390, 410, 460, 480, 535, 607, 614, 630, 634, 873, 965, 986, 991, 1019, 1049, 1049, 1130, 1168], "permittivity_that_each_adds": [0.14, 0.0, 0.0, 0.0, 0.3, 0.03, 0.09, 0.3, 0.05, 0.27, 0.37, 0.01, 0.4, 0.35, 0.68, 0.22, 0.01, 0.04, 0.01, 0.02, 0.0, 0.01, 0.35, 0.03, 0.48, 0.2, 0.25, 0.0, 0.0, 0.02, 0.0], "other_optical_frequencies_cm-1": [62, 69, 79, 88, 89, 137, 138, 139, 145, 164, 175, 188, 225, 229, 237, 253, 261, 263, 284, 287, 290, 325, 334, 348, 366, 374, 389, 410, 411, 417, 454, 458, 525, 543, 553, 616, 619, 626, 645, 875, 971, 986, 986, 988, 992, 1006, 1030, 1048, 1065, 1139], "highest_polar_longitudinal_frequency_cm-1": 1189}, "structure": {"cell": {"a": 7.632, "b": 6.366, "c": 7.38}, "sites": [["Mo", "4c", 0.1717, 0.25, 0.227], ["P", "4c", 0.3765, 0.25, 0.6204], ["O", "4c", 0.0474, 0.25, 0.9901], ["O", "4c", 0.2182, 0.25, 0.4933], ["O", "4c", 0.3871, 0.25, 0.1719], ["O", "8d", 0.1289, 0.5581, 0.2456]], "relaxed_in": "r²SCAN+U (U = 2.7 eV on Mo)", "starting_structure": "a calculated one from the Alexandria database"}, "ground_state": {"method": "r²SCAN+U", "program": "dft", "energy_above_hull_meV_per_atom": 8, "magnetic_order": "antiferromagnetic"}, "notes_on_the_results": {"notes": ["Of the 4.63 that the ions add to the mean permittivity, 0.68 comes from the vibration at 410 cm⁻¹ (kinetic energy 89% O), 0.48 from that at 986 cm⁻¹ (58% O and 41% P) and 0.40 from that at 337 cm⁻¹ (89% O and 11% Mo). The lowest vibration that adds 0.1 or more is at 144 cm⁻¹ (62% Mo and 34% O), and adds 0.14. The polar vibrations' mean frequency, weighted by what each adds and taken over inverse squares, is 344 cm⁻¹.", "The lowest optical vibration's kinetic energy is 55% O and 41% Mo, and the highest one's 67% O and 33% P.", "The structure's symmetry forbids piezoelectricity.", "For comparison, the crystal was relaxed again and calculated wholly in PBEsol, with a U of 4.38 eV on Mo. Its volume there is 0.9% larger. Its gap on the k-mesh is then 1.61 eV. That gives a mean electronic permittivity of 4.02 and a static one of 9.27, with the lowest vibration at 62 cm⁻¹. That relaxation, and any run in PBEsol with phonons or Berry phases, count in this record's times, but not in its values.", "The remaining notes are on the crystal's structure and ground state.", "The crystal lies 8 meV per atom above another structure of this formula, one from the Materials Project in space group P4/n."]}, "run_times": {"this_property": ["r²SCAN+U finite-difference Γ-point phonons with their ground state (28 atoms, 48 k-points, spin-polarised): 16 min on 16 vCPUs (Intel Xeon).", "r²SCAN+U single point with Berry-phase polarisation, 27 runs (28 atoms, 80 k-points, spin-polarised): 22 to 85 s each on 16 vCPUs (Intel Xeon), summing to 20 min.", "HSE06 single point (28 atoms, 3×3×3 k-mesh, spin-polarised): 5.2 min on 16 vCPUs (Intel Xeon).", "HSE06 DFPT permittivity and Born charges with their ground state (28 atoms, 3×3×3 k-mesh, further k-points of its own for the field's response, spin-polarised): 14 min on 32 vCPUs (Intel Xeon).", "PBEsol+U single point, 2 runs (28 atoms, 36 k-points, spin-polarised): 32 to 51 s each on 4 vCPUs (Intel Xeon).", "PBEsol+U single point (28 atoms, 120 k-points, spin-polarised): 35 s on 16 vCPUs (Intel Xeon).", "PBEsol+U search for the lowest filling of the orbitals (28 atoms, 8 k-points, spin-polarised, light settings): 1.8 min on 4 vCPUs (Intel Xeon).", "PBEsol+U relaxation (28 atoms, 36 k-points, spin-polarised, 8 steps): 41 s on 16 vCPUs (Intel Xeon).", "PBEsol+U single point with band energies, 3 runs (28 atoms, 120 k-points, spin-polarised): from 36 s (bands at 7 k-points) to 69 s (bands at 55 k-points) on 16 vCPUs (Intel Xeon), summing to 2.8 min.", "PBEsol+U DFPT Γ-point phonons, permittivity and Born charges with their ground state (28 atoms, 48 k-points, further k-points of its own for the field's response, spin-polarised): 5.7 min on 16 vCPUs (Intel Xeon).", "Together these used 22 vCPU-hours."]}}